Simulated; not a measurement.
{"formula": "Na2CuVF7", "space_group": "Pnma", "property": "magnetic ground state among collinear orders", "method": {"name": "r²SCAN+U (U = 1 eV on V)", "program": "dft", "known_error": "On oxides and halides with a U in our tests, it told rightly whether a magnet has a net moment or is an antiferromagnet in 158 of 184, missed measured ordered moments by 0.3 μB on average, and gave an order to 10 of 11 that really have none. Its competing phases and elements may have used any of our builds. Put on one zero, their energies agreed within 0.13 meV per atom in nine of ten, but about one magnetic run in fifty ended in another state."}, "notes": ["The moments are spins alone, and a site's is that within a sphere whose radius is about 0.4 of its atom's shortest bond.", "A label such as F1 counts that element's sites, in the structure's order."], "caution": "Some of these results are doubtful; see the notes after them.", "values": {"magnetic_order": "ferrimagnetic", "kind_of_order_is_decided_in_this_method": false, "net_moment_μB_per_formula_unit": 1.0, "magnetisation_T": 0.085, "site_moments_μB": {"Cu": -0.76, "V": 1.51, "F1": -0.1, "F5": -0.04}, "list_of_orders": [{"order": "the ground state's order (spins opposed in none of the Cu–Cu pairs at 3.53 Å, all of the Cu–V pairs at 3.56 Å, all at 3.76 Å and none of the V–V pairs at 5.18 Å)", "energy_meV_per_magnetic_atom": -23}, {"order": "spins opposed in none of the Cu–Cu pairs at 3.53 Å, all of the Cu–V pairs at 3.56 Å, half at 3.76 Å and half of the V–V pairs at 5.18 Å", "energy_meV_per_magnetic_atom": -23}, {"order": "spins opposed in none of the Cu–Cu pairs at 3.53 Å, all of the Cu–V pairs at 3.56 Å, none at 3.76 Å and all of the V–V pairs at 5.18 Å", "energy_meV_per_magnetic_atom": -23}, {"order": "spins opposed in all of the Cu–Cu pairs at 3.53 Å, half of the Cu–V pairs at 3.56 Å, half at 3.76 Å and 1/3 of the V–V pairs at 5.18 Å", "energy_meV_per_magnetic_atom": -19.3}, {"order": "parallel spins", "energy_meV_per_magnetic_atom": 0}]}, "structure": {"cell": {"a": 10.296, "b": 7.065, "c": 7.562}, "sites": [["Na", "4a", 0, 0, 0], ["Na", "4c", 0.2684, 0.25, 0.2728], ["Cu", "4b", 0, 0, 0.5], ["V", "4c", 0.2435, 0.25, 0.7871], ["F", "4c", -0.0177, 0.25, 0.4065], ["F", "4c", 0.1618, 0.25, 0.019], ["F", "4c", 0.3364, 0.25, 0.5614], ["F", "8d", 0.1202, 0.0534, 0.7353], ["F", "8d", 0.1466, 0.5325, 0.3474]], "relaxed_in": "r²SCAN+U (U = 1 eV on V)", "starting_structure": "a calculated one from the Materials Project"}, "ground_state": {"method": "r²SCAN+U", "program": "dft", "energy_above_hull_meV_per_atom": 11}, "notes_on_the_results": {"notes": ["By their coarse meshes of k-points, the list's energies can be several meV off.", "The magnetic order is undecided, since the lowest states are too close to rank with confidence. One of them has opposed spins and no net moment, and the values are for another. Spins are parallel out to 3.53 Å, and opposed in all of the Cu–V pairs at 3.56 Å and in all at 3.76 Å.", "This is the lowest state found from 46 collinear starts. The list's distances and energies, per Cu or V atom, are from rougher runs with fewer k-points, on one structure close to the final one. With the two compared states relaxed and with the full k-points, this state lies 19.9 meV per Cu or V atom below parallel spins. The gap depends on the order: in r²SCAN+U and on the same k-points, another state, with opposed spins and no net moment, has a gap that is 0.20 eV wider. The list leaves out further states, from −21 up.", "The electrons with a U may settle in several states, and this is the lowest that a search found in this cell.", "The crystal has moments on Cu, which has no U, and in our tests on such compounds the gap in r²SCAN+U was typically a third of HSE06's."]}}